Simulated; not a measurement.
{"formula": "KAg3Br6", "space_group": "Cmmm", "property": "electric field gradients and quadrupole couplings", "method": {"name": "r²SCAN+rVV10", "program": "dft", "known_error": "In our tests on 74 crystals, 83 quadrupole couplings of various elements lay typically 10% from the measured ones, and within 25% four times in five, though small ones can be far off."}, "notes": ["The gradients are for atoms at rest. Vzz is the tensor's principal value of largest size. A coupling is the size of eQVzz/h, for the isotope's tabulated quadrupole moment Q (Stone, IAEA, INDC(NDS)-0833, 2021). A site's number counts its element's sites in the structure's order."], "caution": "Some of these results are doubtful; see the notes after them.", "structure": {"cell": {"a": 9.692, "b": 14.321, "c": 4.204}, "sites": [["K", "2a", 0, 0, 0], ["Ag", "2b", 0.5, 0, 0], ["Ag", "4f", 0.25, 0.25, 0.5], ["Br", "4j", 0, 0.1771, 0.5], ["Br", "8p", 0.1907, 0.3767, 0]], "relaxed_in": "r²SCAN+rVV10", "starting_structure": "a calculated one from the Alexandria database"}, "values": {"sites": {"K": {"Vzz_1e21_V_per_m2": -1.63, "asymmetry": 0.32, "isotope": "39K", "quadrupole_coupling_size_MHz": 2.37, "highest_NQR_line_MHz": 1.2}, "Ag1": {"Vzz_1e21_V_per_m2": 6.59, "asymmetry": 0.02}, "Ag2": {"Vzz_1e21_V_per_m2": -1.42, "asymmetry": 0.64}, "Br1": {"Vzz_1e21_V_per_m2": 35.7, "asymmetry": 0.38, "Vzz_axis": "along a", "isotope": "79Br", "quadrupole_coupling_size_MHz": 267, "highest_NQR_line_MHz": 136}, "Br2": {"Vzz_1e21_V_per_m2": 35.7, "asymmetry": 0.64, "Vzz_axis": "towards a neighbouring Ag", "isotope": "79Br", "quadrupole_coupling_size_MHz": 267, "highest_NQR_line_MHz": 142}}}, "ground_state": {"method": "r²SCAN+rVV10", "program": "dft", "energy_above_hull_meV_per_atom": 39, "magnetic_order": "none"}, "notes_on_the_results": {"notes": ["By Löwdin's projections, Br1's p orbital along the axis of Vzz holds 1.66 electrons, and the two across it 1.94 each on average; Br2's p orbital along the axis of Vzz holds 1.63 electrons, and the two across it 1.91 each on average. These counts move charge from anions to cations, so they compare only between sites with like neighbours, and to about 0.03 electron. In our tests such counts followed large changes of a gradient, but not always those of about 10%.", "At K, Ag1 and Ag2, a coarser mesh of k-points may change the gradient by up to a quarter, or by 0.04 × 10²¹ V/m² where it is small.", "The remaining notes are on the crystal's structure and ground state.", "By the formula's charges, there are holes on its Ag or its anions, which r²SCAN+rVV10 may spread too far. So the real crystal may have moments or a gap, as most other salts with such holes do in our calculations."]}, "run_times": {"this_property": ["r²SCAN+rVV10 single point with electric field gradients, 2 runs (10 atoms): 14 s (660 k-points) and 34 s (1,344 k-points) on 16 vCPUs.", "r²SCAN+rVV10 single point (10 atoms, 300 k-points): 18 s on 16 vCPUs (Intel Xeon).", "Together these used 18 vCPU-minutes."]}}